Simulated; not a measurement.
{"formula": "La7Cu3", "space_group": "P6_3mc", "property": "relaxed structure and formation energy", "method": {"name": "r²SCAN", "program": "dft", "known_error": "On alloys and other crystals with few anions or none in our tests, it missed measured formation enthalpies by 0.05 eV per atom and volumes by 1.5% on average. Its competing phases and elements may have used any of our builds. Put on one zero, their energies agreed within 0.13 meV per atom in nine of ten, but about one magnetic run in fifty ended in another state."}, "notes": ["A learned potential took the relaxation's first steps, and DFT finished it. No distortion of lower symmetry was looked for, except any that an order of spins or orbitals brings, so the crystal may be unstable against one.", "The hull is built from a list of measured and predicted phases of these elements, in the same method. Most of those were relaxed by a learned potential and then loosely by DFT, which in a few left the potential's cell as it was.", "In our tests the cohesive energies of 22 transition metals missed by 0.4 eV per atom on average, and a compound carries its elements' errors in proportion.", "The states at the Fermi level are averaged over about 0.1 eV.", "A label such as La1 counts that element's sites, in the structure's order.", "The formation energy is relative to double hcp La and fcc Cu.", "Our list of phases has no other structure of this formula, so none was compared.", "r²SCAN can give a metal moments that are too large, or that the real one lacks, and can choose the wrong order."], "structure": {"cell": {"a": 10.355, "c": 6.52}, "sites": [["La", "2b", "1/3", "2/3", 0], ["La", "6c", 0.1265, 0.8735, 0.1645], ["La", "6c", 0.4597, 0.5403, 0.4734], ["Cu", "6c", 0.19, 0.81, 0.7398]], "relaxed_in": "r²SCAN", "before_relaxation": {"source": "a calculated one from the Alexandria database", "space_group": "P6_3mc", "cell": {"a": 10.35, "c": 6.486}, "sites": [["La", "2b", "1/3", "2/3", 0], ["La", "6c", 0.1266, 0.8734, 0.1867], ["La", "6c", 0.4615, 0.5385, 0.4876], ["Cu", "6c", 0.1892, 0.8108, 0.7553]]}}, "values": {"formation_energy_eV_per_atom": -0.09, "energy_above_hull_meV_per_atom": 14, "cohesive_energy_eV_per_atom": 4.01, "band_gap_eV": 0.0, "states_at_fermi_level_per_eV_per_atom": 0.84, "unenhanced_sommerfeld_coefficient_mJ_per_K2_per_mol_of_atoms": 1.97, "density_g_per_cm3": 6.38, "volume_Å3_per_atom": 30.27, "magnetic_order": "antiferromagnetic", "kind_of_order_is_decided_in_this_method": true, "net_moment_μB_per_formula_unit": 0.0, "dimensions_of_bonding": 3, "is_polar": true, "nearest_neighbours_Å": {"La–Cu": 2.99}, "neighbours": {"La1": "3 Cu at 3.08 Å and 9 La (3 at 3.72, 3 at 3.83 and 3 at 3.86 Å)", "La2": "3 Cu (1 at 2.99 and 2 at 3.04 Å) and 11 La at 3.81 to 3.97 Å [1 more Cu at 3.92 Å]", "La3": "4 Cu (2 at 2.99 and 2 at 3.63 Å, the nearest two 96° apart) and 10 La at 3.57 to 3.92 Å", "Cu": "8 La (6 at 2.99 to 3.08 and 2 at 3.63 Å)"}, "lowest_mixture_of_other_formulas": [{"formula": "La2Cu", "space_group": "Pnma", "share_of_atoms": 0.9, "formation_energy_eV_per_atom": -0.115, "structure_is_by_analogy": true}, {"formula": "La", "share_of_atoms": 0.1}], "energy_above_that_mixture_meV_per_atom": 14}, "run_times": {"relaxation_and_ground_state": ["The learned potential PET-MAD, first guess at the structure, which DFT may not use (20 atoms): 15 s on 4 vCPUs (AMD EPYC).", "r²SCAN single point, 2 runs (20 atoms): 1.7 min (96 k-points, light settings) and 6.9 min (36 k-points, spin-polarised) on 4 vCPUs (Intel Xeon).", "r²SCAN single point, 11 runs (spin-polarised): from 49 s (20 atoms, 96 k-points, light settings) to 13 min (40 atoms, 48 k-points, light settings) on 16 vCPUs, summing to 30 min.", "r²SCAN relaxation, 2 runs (20 atoms, 96 k-points, spin-polarised): 2.5 min (7 steps) and 4.0 min (6 steps) on 16 vCPUs.", "r²SCAN single point with band energies (20 atoms, 200 k-points, bands at 90 k-points, spin-polarised): 3.3 min on 16 vCPUs (AMD EPYC).", "Together these used 11 vCPU-hours."]}}